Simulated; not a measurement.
{"defect": "a vacancy of O", "passivant": "2 La in place of 2 Hf beside it", "place": "0.2 Å into the monoclinic HfO₂ from interface 1, monoclinic HfO₂(001) under amorphous SiO₂", "stack": "monoclinic HfO₂(001) on amorphous SiO₂", "series": ["the passivants of one O vacancy (at O227, a vacancy of O) in a stack of monoclinic HfO₂(001) on amorphous SiO₂, by the passivant"], "model": "The clean cell has 267 atoms and is 11.5 × 11.6 Å in the plane. It repeats 13 Å of monoclinic HfO₂ and 14 Å of amorphous SiO₂, with no vacuum. The periodic stack has 13 Å of monoclinic HfO₂(001), at its own lattice, and 14 Å of amorphous SiO₂, with two abrupt interfaces and no hydrogen. The glass was melted and quenched between the crystal's faces, with springs to keep the crystal whole, on the learned potential NEP89, and then annealed on the learned potential PET-MAD, while a restraint kept the layers from polarising along the normal. This one was chosen from 8 that r²SCAN relaxed, by their energies, gaps, built-in fields and odd coordinations. r²SCAN aged it by keeping whichever of 377 local disturbances lowered it, and relaxed its atoms and its period. It is one model of many possible local structures.", "method": "Plane-wave PAW DFT in our DFT code, with waves that fade out about a cutoff of 510 eV and end at 561, the one k-point (¼, ¼, ¼) and 0.01 eV of Gaussian smearing. The meta-GGA r²SCAN and the screened hybrid HSE06 each relaxed all the atoms, at a fixed lattice. The learned potential PET-MAD, which knows no charge, relaxed 44 starts of the bare defect and 108 with the passivant, and proposed their forms. Rough neutral single points, and then the relaxed states' orbitals, suggested which charges could be stable with the Fermi level between about -0.5 and 6.9 eV on HSE06's scale below. No charge past ±4 was tried, nor past ±2 in a cell that differs from the clean one only by an O atom or an added H. r²SCAN relaxed the likeliest forms, and any that were built by rule, with the charge +2, +1, 0, −1 or −2 when bare and +4, 0, −1 or −2 with the passivant. In each charge that the bare defect or the passivated one held, it also relaxed any new form among the lowest two that another learned potential found from those forms and 32 or more distortions. For the bare and the passivated defect that search had two rounds, whose starts and forms are counted together, repeats included. The second had more and other distortions, and handed up to twice as many forms to r²SCAN. HSE06 relaxed the lowest of them, and further starts. Each charge's lowest state was then solved again with a free spin and a search for lower electronic states. A charge counts only if it stays at the defect, and its periodic images are removed by this study's own solution of Komsa and Pasquarello's model for layered dielectrics. The single points are only of the charges that HSE06 holds. So small a cell can't show a shallow level. A layer's band edges are calculated apart, in the same functional on a k-mesh, and lined up by the potential at its inner atoms. They are the bulk material's, and lack a thin layer's confinement, though a monolayer's are those of the lone sheet. A crystal's have r²SCAN's shift from spin–orbit coupling, which nothing else has, and a glass's lie in the tails of its bands. No energy has vibrations or temperature.", "known_errors": "Against 10 measured activation energies of H₂'s reaction with dangling bonds and of the H's loss, with zero-point terms, HSE06 was 0.35 eV off on average (16% of their size). That missed our marks, but beat predicting no change between like cases. The others' mean misses were: HISS 0.36 eV (17%), r²SCAN 0.39 eV (18%). At the Si and Ge of a channel, its barriers counted from H₂ in the gas were on average 0.33 eV too low (21%), and its energies to free an H atom 0.48 eV too high (18%). Some of the measured barriers count from H₂ dissolved in the oxide, which could move that first error by 0.1 eV (6%) either way. Those are all in Si, SiGe, SiC or SiO₂, and no other material's, passivant's or step's energy was checked. r²SCAN's anharmonic X–H stretches were on average 2.6% from 12 measured ones, some of them on free surfaces. That failed our check, as it did no better between like cases than predicting no change. Against 10 measured levels of dangling bonds at Si and SiC under SiO₂, HSE06 was 0.58 eV off on average (28% of the gap). That failed our check, as it did no better between like cases than predicting no change. On Si its +1/0 levels were on average 0.31 eV too low (28%), and its 0/−1 levels 0.13 eV too high (12%). On SiC those of a C adatom over a second-layer C, which may not be the measured centre, were 2.01 eV too high (62%). Against 46 measured levels of main-group defects in bulk crystals, placed in the middle of such stacks' channels, HSE06 gave a value for 43, and was 0.13 eV off on average (7% of the gap). That missed our marks, but beat predicting no change between like cases. Against 24 measured levels of transition metals placed likewise, HSE06 was 0.18 eV off on average (13% of the gap). That passed our check. Against 9 measured levels in insulators, which are less surely assigned, HSE06 gave a value for 7, and was 0.54 eV off on average (8% of the insulator's calculated gap), mostly too low. That missed our marks, but beat predicting no change between like cases. Against 36 measured valence offsets at insulators, HSE06 was 0.73 eV off on average (36% of their size), mostly too low. That missed our marks, but beat predicting no change between like cases. HSE06's isotropic hyperfine couplings were a median of 22% from 9 measured ones. That missed our marks, but beat predicting no change between like cases. This stack's HSE06 barrier for holes from monoclinic HfO₂ into amorphous SiO₂, as a mean over its interfaces, is 0.44 eV (43%) under the median of 2 laboratories' measurements. A 4×4 k-mesh moved r²SCAN's formation energies of seven defects by up to 0.03 eV (about 1%) in a stack on Si that is 12 Å wide, and a Si vacancy's by 0.18 eV (about 5%) in one of 11 Å. The search for forms had one round unless the method says two, and it can miss a lower one, above all in a glass. After one round, a harder search put some charge over 0.1 eV lower in r²SCAN in 18 of 70 random defects, by 0.55 eV on average (19% of those formation energies) and up to 1.3. After two, a third round did so in 8 of 50 others, by 0.47 eV on average (23% of those formation energies) and up to 1.0. A state with fewer than two unpaired electrons had our DFT code's light search for lower electronic states, and its standard one lowered none of 180 such states. In 139 defects, VASP's r²SCAN levels on the same structures differed by 0.02 eV on average (0.8% of the first layer's HSE06 gap). In 73 cases drawn at random, a wider search from another seed found a passivated form over 0.1 eV lower in r²SCAN for 21, by up to 3.44 eV (74% of its binding energy). In 69 cases, VASP's r²SCAN binding energy on the same structures differed by 0.03 eV on average (0.5%).", "notes": ["Where a charge has rebonded, that goes into its binding and reaction energies too.", "At a level outside the gap of monoclinic HfO₂, one of the two charges would in time give its carrier to those bands. It stays at the defect here, since this thin cell's gap is wider or its own atoms hold it.", "Bare: In r²SCAN the search found a lower electronic state for charge −2, whose energy is given without a relaxation of its own.", "Bare: In HSE06's charge +2 every held start rebonded, so that the defect left the site at which it was made, or spread into the glass. A level to a charge that stayed includes that rearrangement, which needn't be undone when the carrier returns.", "Bare: In charge +2 the atoms ended in different forms in HSE06 and r²SCAN, so part of their difference is one of structure.", "With the passivant: In HSE06's charge 0 every held start rebonded, so that the defect left the site at which it was made, or spread into the glass. A level to a charge that stayed includes that rearrangement, which needn't be undone when the carrier returns."], "conventions": "Edges, levels and orbitals count from each functional's own valence edge of monoclinic HfO₂, where that layer comes nearest to the bare defect. A built-in field makes that edge vary with depth, which moves any energy that changes the charge. A binding energy is what it takes to remove the passivant, and a reaction energy is negative where passivation gives energy off. A solid element has its r²SCAN structure, a dense k-mesh, and no spin unless it's Cr, Mn, Fe, Co or Ni. A hybrid's energy for a metal is a doubtful zero, as the program often warned there of an unstable state, and its search lowered Co and Ni by 0.1 to 0.3 eV an atom. An energy at an edge or at mid-gap has the Fermi level there in monoclinic HfO₂, and each defect in its lowest held charge. Atoms keep their numbers in the clean stack, added ones follow those, and z runs across the layers. Each near atom is at its periodic image nearest the defect, so a bond may cross the cell's edge. An IAO charge is an atom's charge in our DFT code's intrinsic atomic orbitals.", "band_edges_eV": {"HSE06": {"monoclinic HfO₂": {"valence": 0.0, "conduction": 5.68}, "amorphous SiO₂": {"valence": -0.54, "conduction": 6.93}}, "HISS": {"monoclinic HfO₂": {"valence": 0.0, "conduction": 6.51}, "amorphous SiO₂": {"valence": -0.62, "conduction": 7.92}}, "TASK": {"monoclinic HfO₂": {"valence": 0.0, "conduction": 5.51}, "amorphous SiO₂": {"valence": -0.47, "conduction": 8.03}}, "r²SCAN": {"monoclinic HfO₂": {"valence": 0.0, "conduction": 4.58}, "amorphous SiO₂": {"valence": -0.45, "conduction": 5.92}}, "G₀W₀ from HSE06, in the bulk crystal, on HSE06's scale, with no like correction to the defect's levels": {"known_error": "G₀W₀'s edges aren't shown to be better than the hybrids'. It has no vertex terms or vibrations, its gap of Si is 1.41 eV, or 26% over the 1.12 measured at room temperature, and a start from r²SCAN made seven crystals' gaps 6 to 15% narrower.", "monoclinic HfO₂": {"valence": -0.84, "conduction": 5.76}}}, "reaction_energy_at_mid-gap_eV": {"exchanging atoms with double hcp La and hcp Hf": {"HSE06": 3.76, "HISS": 4.36}}, "effect on the gap of monoclinic HfO₂": {"bare, it has a deep level in the gap, with a charge that has rebonded; with the passivant, it has a deep level in the gap, with a charge that has rebonded": ["HSE06", "HISS", "TASK", "r²SCAN"]}, "lowest_held_charges_as_the_Fermi_level_rises_through_that_gap": {"bare": {"HSE06": ["+2", "0", "−1", "−2"], "HISS": ["+2", "0", "−1", "−2"], "TASK": ["+2", "0", "−1"], "r²SCAN": ["+2", "0", "−1"]}, "passivated": {"HSE06": ["0", "−2"], "HISS": ["0", "−2"], "TASK": ["0", "−2"], "r²SCAN": ["0", "−2"]}}, "charge_transition_levels_eV": {"bare": {"+2/+1, which are never the lowest together in HSE06": {"HSE06": 6.41, "HISS": 7.07, "TASK": 6.78}, "+2/0": {"HSE06": 4.54, "HISS": 5.19, "TASK": 4.63, "r²SCAN": 3.39}, "+1/0, which are never the lowest together in HSE06": {"HSE06": 2.66, "HISS": 3.3, "TASK": 2.47, "r²SCAN": 1.97}, "0/−1": {"HSE06": 5.32, "HISS": 6.02, "TASK": 4.92, "r²SCAN": 4.47}, "−1/−2": {"HSE06": 5.57, "HISS": 6.29, "TASK": 5.62, "r²SCAN": 4.79}}, "passivated": {"0/−1, which are never the lowest together in HSE06": {"HSE06": 5.83, "HISS": 6.5, "TASK": 5.82, "r²SCAN": 4.86}, "0/−2": {"HSE06": 4.59, "HISS": 5.26, "TASK": 4.52, "r²SCAN": 3.79}, "−1/−2, which are never the lowest together in HSE06": {"HSE06": 3.35, "HISS": 4.03, "TASK": 3.22, "r²SCAN": 2.72}}}, "agreement_of_the_functionals": {"all_give_the_reaction_with_the_elements_one_sign": true}, "bare_at_mid-gap_in_HSE06": [{"charge": "+2", "net_spin_moment_mu_B": 0, "atoms": [{"atom": "Si152", "bonds_angstrom": {"O145": 1.59, "O237": 1.622, "O265": 1.639, "O233": 1.662}, "bond_angles_degrees": [96.3, 103.7, 104.7, 109.6, 114.4, 124.2], "iao_charge": 1.78, "iao_charge_in_the_clean_stack": 1.76}, {"atom": "Hf46", "bonds_angstrom": {"O249": 1.921, "O145": 2.011, "O122": 2.026, "O149": 2.136, "O118": 2.19, "O106": 2.344}, "iao_charge": 1.57, "iao_charge_in_the_clean_stack": 1.56}, {"atom": "Hf41", "bonds_angstrom": {"O105": 2.038, "O130": 2.073, "O94": 2.085, "O138": 2.133, "O116": 2.18, "O233": 2.251, "O265": 2.477}, "iao_charge": 1.59, "iao_charge_in_the_clean_stack": 1.59}, {"atom": "Hf36", "bonds_angstrom": {"O88": 1.98, "O92": 2.051, "O73": 2.083, "O106": 2.09, "O122": 2.116, "O62": 2.199}, "iao_charge": 1.53, "iao_charge_in_the_clean_stack": 1.55}, {"atom": "O117", "bonds_angstrom": {"Hf45": 2.076, "Hf47": 2.084, "Hf31": 2.449}, "bond_angles_degrees": [99.1, 121.5, 125.5], "iao_charge": -0.84, "iao_charge_in_the_clean_stack": -0.84}, {"atom": "O145", "bonds_angstrom": {"Si152": 1.59, "Hf46": 2.011}, "bond_angles_degrees": [142.3], "iao_charge": -0.86, "iao_charge_in_the_clean_stack": -0.86}, {"atom": "Hf42", "bonds_angstrom": {"O241": 1.92, "O122": 1.976, "O92": 2.052, "O244": 2.078, "O114": 2.144, "O109": 2.317}, "iao_charge": 1.52, "iao_charge_in_the_clean_stack": 1.53}, {"atom": "O233", "bonds_angstrom": {"Si152": 1.662, "Hf48": 2.119, "Hf41": 2.251}, "bond_angles_degrees": [102.4, 105.5, 143.0], "iao_charge": -0.87, "iao_charge_in_the_clean_stack": -0.86}], "distances_across_the_defect_angstrom": {"Si152–Hf41": 3.07, "Si152–Hf46": 3.41, "Hf46–Hf41": 4.19}, "new_bonds_angstrom": {"Hf41–O138": 2.13, "Hf41–O233": 2.25, "Hf46–O145": 2.01, "Hf48–O244": 2.27, "Si152–O265": 1.64}, "broken_bonds_angstrom": {"Hf36–O117": 2.85, "Hf41–O145": 3.65, "Hf42–O233": 4.14, "Hf45–O138": 4.01, "Hf47–O265": 4.68, "Hf48–O145": 3.96, "Hf49–O244": 3.57}, "largest_move_of_a_host_atom_angstrom": {"within 5 Å": 3.01, "beyond": 0.58}, "included_correction_for_periodic_images_eV": 0.21}], "passivated_in_HSE06": [{"charge": "0", "net_spin_moment_mu_B": 0, "atoms": [{"atom": "La268", "bonds_angstrom": {"O249": 2.155, "O122": 2.232, "O149": 2.395, "O233": 2.43, "O118": 2.449, "O106": 2.65, "O211": 3.1}, "iao_charge": 1.07}, {"atom": "La269", "bonds_angstrom": {"O265": 2.285, "O130": 2.287, "O94": 2.409, "O105": 2.444, "O116": 2.449, "O145": 2.625, "O266": 2.778, "O233": 2.818}, "iao_charge": 1.09}, {"atom": "Si152", "bonds_angstrom": {"O233": 1.563, "O145": 1.592, "O237": 1.652, "O232": 1.822}, "bond_angles_degrees": [83.4, 98.7, 105.3, 119.4, 122.4, 126.3], "iao_charge": 1.75, "iao_charge_in_the_clean_stack": 1.76}, {"atom": "Hf42", "bonds_angstrom": {"O241": 1.921, "O122": 1.93, "O92": 2.049, "O114": 2.114, "O244": 2.142, "O109": 2.299}, "iao_charge": 1.46, "iao_charge_in_the_clean_stack": 1.53}, {"atom": "O233", "bonds_angstrom": {"Si152": 1.563, "La268": 2.43, "La269": 2.818}, "bond_angles_degrees": [91.0, 91.6, 152.6], "iao_charge": -0.87, "iao_charge_in_the_clean_stack": -0.86}, {"atom": "Hf48", "bonds_angstrom": {"O121": 1.966, "O116": 2.027, "O145": 2.077, "O253": 2.141, "O109": 2.167, "O248": 2.315, "O244": 2.318}, "iao_charge": 1.56, "iao_charge_in_the_clean_stack": 1.55}, {"atom": "Hf49", "bonds_angstrom": {"O124": 1.916, "O191": 1.919, "O114": 2.051, "O141": 2.083, "O108": 2.292}, "iao_charge": 1.55, "iao_charge_in_the_clean_stack": 1.58}, {"atom": "O244", "bonds_angstrom": {"Si189": 1.61, "Hf42": 2.142, "Hf48": 2.318}, "bond_angles_degrees": [95.6, 105.4, 155.4], "iao_charge": -0.88, "iao_charge_in_the_clean_stack": -0.87}], "new_bonds_angstrom": {"Hf48–O244": 2.32, "O94–La269": 2.41, "O105–La269": 2.44, "O106–La268": 2.65, "O116–La269": 2.45, "O118–La268": 2.45, "O122–La268": 2.23, "O130–La269": 2.29, "O133–Si171": 1.87, "O145–La269": 2.63, "O149–La268": 2.39, "Si152–O232": 1.82, "O211–La268": 3.1, "O233–La268": 2.43, "O233–La269": 2.82, "O249–La268": 2.15, "O265–La269": 2.28, "O266–La269": 2.78}, "broken_bonds_angstrom": {"Hf42–O233": 4.39, "Hf48–O233": 3.97, "Hf49–O244": 3.73}, "largest_move_of_a_host_atom_angstrom": {"within 5 Å": 2.52, "beyond": 0.88}, "included_correction_for_periodic_images_eV": -0.06, "near_atoms_angstrom": {"O233": [-0.46, -0.24, 1.49], "La268": [0.67, -1.73, -0.07], "La269": [-0.53, 1.81, -0.44], "O94": [-0.17, 0.52, -2.44], "Si152": [-1.74, 0.32, 2.19], "O118": [2.19, -0.79, -1.75], "O145": [-2.56, 1.06, 1.04], "O122": [-1.1, -2.49, -1.2], "O130": [1.52, 2.24, -1.35], "O149": [2.74, -1.03, 0.91], "O266": [1.59, 2.77, 1.08], "O116": [-2.59, 1.48, -1.73], "Hf40": [1.81, 1.03, -2.98], "O265": [-0.97, 3.42, 1.11], "O211": [1.38, -2.08, 2.92], "Hf48": [-3.83, 0.46, -0.49], "O249": [1.22, -3.68, 0.64], "O109": [-3.27, -0.96, -2.02], "O244": [-3.62, -1.58, 0.59], "Si161": [2.85, -1.92, 2.22], "O106": [1.3, -3.35, -2.07], "O237": [-1.62, 0.92, 3.72], "Si166": [0.52, 3.83, 1.65], "O105": [-0.91, 3.68, -1.97], "Hf42": [-2.95, -2.95, -0.91], "O232": [-3.09, -0.67, 2.91], "Si189": [-4.42, -1.14, 1.92], "O253": [-4.86, 2.23, 0.15], "O248": [-5.17, 0.18, 1.38], "Hf45": [1.54, -5.11, -0.58], "O241": [-2.85, -4.58, 0.11], "O191": [4.93, -2.19, 0.12], "O92": [-2.6, -3.9, -2.69], "O121": [-5.54, -0.08, -1.29], "O124": [3.53, -4.58, -1.21], "O114": [-4.85, -3.18, -1.81], "Hf49": [5.22, -3.97, -0.53], "O141": [5.48, -5.67, 0.65], "O108": [-5.62, -5.62, -1.99]}}, {"charge": "−1", "net_spin_moment_mu_B": 1, "atoms": [{"atom": "La268", "bonds_angstrom": {"O249": 2.123, "O122": 2.188, "O118": 2.389, "O149": 2.401, "O106": 2.556, "O211": 2.995}, "iao_charge": 0.97}, {"atom": "La269", "bonds_angstrom": {"O265": 2.248, "O130": 2.271, "O105": 2.366, "O94": 2.414, "O116": 2.466, "O145": 2.538, "O266": 2.838}, "iao_charge": 1.01}, {"atom": "Si152", "bonds_angstrom": {"O145": 1.601, "O237": 1.624, "O233": 1.651}, "bond_angles_degrees": [96.2, 112.5, 129.8], "iao_charge": 1.37, "iao_charge_in_the_clean_stack": 1.76}], "new_bonds_angstrom": {"O94–La269": 2.41, "O105–La269": 2.37, "O106–La268": 2.56, "O116–La269": 2.47, "O118–La268": 2.39, "O122–La268": 2.19, "O130–La269": 2.27, "O145–La269": 2.54, "O149–La268": 2.4, "O211–La268": 3.0, "O249–La268": 2.12, "O265–La269": 2.25, "O266–La269": 2.84}, "largest_move_of_a_host_atom_angstrom": {"within 5 Å": 0.59, "beyond": 0.42}, "hirshfeld_spins": {"Si152": 0.49, "La268": 0.12, "La269": 0.09, "O233": 0.09}, "hyperfine_couplings_MHz": [{"atom": "Si152", "isotope": "Si-29", "isotropic": -604.7, "principal_values": [-696.6, -559.1, -558.5]}, {"atom": "La268", "isotope": "La-139", "isotropic": 131.4, "principal_values": [106.7, 107.2, 180.3]}, {"atom": "La269", "isotope": "La-139", "isotropic": 65.5, "principal_values": [51.8, 52.5, 92.2]}, {"atom": "O237", "isotope": "O-17", "isotropic": -76.1, "principal_values": [-89.4, -69.9, -68.8]}], "localised_orbitals": [{"eV": 1.44, "spin": "up", "filling": 1.0, "share_on_the_near_atoms": 0.93, "largest_shares": {"Si152": 0.48, "O233": 0.11, "O145": 0.11}}, {"eV": 4.28, "spin": "down", "filling": 0.0, "share_on_the_near_atoms": 0.93, "largest_shares": {"Si152": 0.45, "La268": 0.1, "O233": 0.09, "La269": 0.08}}, {"eV": 6.18, "spin": "up", "filling": 0.0, "share_on_the_near_atoms": 0.42, "largest_shares": {"Hf48": 0.12, "La269": 0.11, "La268": 0.07, "O233": 0.05}}], "included_correction_for_periodic_images_eV": -0.04}, {"charge": "−2", "net_spin_moment_mu_B": 0, "atoms": [{"atom": "La268", "bonds_angstrom": {"O249": 2.144, "O122": 2.218, "O149": 2.406, "O118": 2.408, "O106": 2.594, "O211": 2.955, "Si152": 3.196}, "iao_charge": 0.93}, {"atom": "La269", "bonds_angstrom": {"O265": 2.254, "O130": 2.306, "O94": 2.437, "O105": 2.438, "O145": 2.462, "O116": 2.477, "O266": 2.842}, "iao_charge": 0.97}, {"atom": "Si152", "bonds_angstrom": {"O145": 1.661, "O237": 1.676, "O233": 1.759, "La268": 3.196}, "bond_angles_degrees": [84.6, 89.0, 104.1, 117.8, 124.4, 127.4], "iao_charge": 1.03, "iao_charge_in_the_clean_stack": 1.76}], "new_bonds_angstrom": {"O94–La269": 2.44, "O105–La269": 2.44, "O106–La268": 2.59, "O116–La269": 2.48, "O118–La268": 2.41, "O122–La268": 2.22, "O130–La269": 2.31, "O145–La269": 2.46, "O149–La268": 2.41, "Si152–La268": 3.2, "O211–La268": 2.96, "O249–La268": 2.14, "O265–La269": 2.25, "O266–La269": 2.84}, "largest_move_of_a_host_atom_angstrom": {"within 5 Å": 0.6, "beyond": 0.42}, "localised_orbitals": [{"eV": 2.59, "spin": "both", "filling": 1.0, "share_on_the_near_atoms": 0.95, "largest_shares": {"Si152": 0.51, "O145": 0.09, "La268": 0.09, "O233": 0.09}}], "included_correction_for_periodic_images_eV": 0.11}], "higher_forms_with_the_passivant": {"charge −1": {"r²SCAN": [{"eV_higher": 0.08, "net_spin_moment_mu_B": 1, "new_bonds_angstrom": {"O94–La269": 2.44, "O105–La269": 2.43, "O106–La268": 2.65, "O116–La269": 2.46, "O118–La268": 2.43, "O122–La268": 2.19, "O130–La269": 2.29, "O145–La269": 2.62, "O149–La268": 2.43, "Si152–O232": 1.93, "O211–La268": 2.97, "O249–La268": 2.14, "O265–La269": 2.24, "O266–La269": 2.86}}]}, "charge −2": {"HSE06": [{"eV_higher": 0.07, "net_spin_moment_mu_B": 0, "new_bonds_angstrom": {"O94–La269": 2.41, "O105–La269": 2.44, "O106–La268": 2.62, "O116–La269": 2.44, "O118–La268": 2.5, "O122–La268": 2.24, "O130–La269": 2.3, "O145–La269": 2.49, "O149–La268": 2.42, "Si152–O232": 1.91, "Si152–La268": 3.44, "Si189–O233": 1.76, "O211–La268": 2.95, "O249–La268": 2.12, "O265–La269": 2.27, "O266–La269": 2.81, "La268–La269": 3.85}, "broken_bonds_angstrom": {"Si152–O233": 2.53}}], "r²SCAN": [{"eV_higher": 0.08, "net_spin_moment_mu_B": 0, "new_bonds_angstrom": {"O94–La269": 2.41, "O105–La269": 2.46, "O106–La268": 2.64, "O116–La269": 2.45, "O122–La268": 2.24, "O130–La269": 2.31, "O145–La269": 2.5, "O149–La268": 2.43, "Si152–O232": 1.91, "Si152–La268": 3.45, "Si189–O233": 1.76, "O211–La268": 2.93, "O249–La268": 2.14, "O265–La269": 2.27, "O266–La269": 2.81, "La268–La269": 3.83}, "broken_bonds_angstrom": {"Si152–O233": 2.57}}]}}, "charges_tried_and_not_held_with_the_passivant": {"r²SCAN": {"+4": "a hole lay in the stack's own filled states, wholly or in part"}}, "run_times": ["r²SCAN relaxation in our DFT code, 29 runs (266 to 267 atoms): 122 to 1,089 s each on 16 vCPUs (AMD EPYC, Intel Xeon, Intel Xeon 6975P-C).", "search of the defect's forms with the learned potential PET-MAD, 4 runs (266 atoms): 340 to 1,750 s each on 16 vCPUs (AMD EPYC, Intel Xeon).", "r²SCAN single point with a search for lower states in our DFT code, 9 runs (266 to 267 atoms): 174 to 1,080 s each on 32 vCPUs (AMD EPYC, Intel Xeon).", "r²SCAN rough single points on the proposed forms in our DFT code, 3 runs (266 atoms): 158 to 259 s each on 16 vCPUs (AMD EPYC, Intel Xeon 6975P-C).", "relaxations with a learned potential, and not DFT, 16 runs (266 atoms): 7 to 18 s each on one shared H100.", "HSE06 relaxation in our DFT code, 5 runs (266 to 267 atoms): 418 to 1,182 s each on 32 vCPUs (AMD EPYC, Intel Xeon).", "HSE06 single point with a search for lower states in our DFT code, 5 runs (266 to 267 atoms): 61 to 228 s each on one H200.", "HSE06 relaxation in our DFT code, 3 runs (266 atoms): 27 to 49 s each on one H200.", "HSE06 relaxation in our DFT code, 3 runs (266 atoms): 26 to 43 s each on one H100.", "HSE06 single point with a search for lower states in our DFT code (266 atoms): 67 s on one H100.", "HISS single point with a search for lower states in our DFT code, 4 runs (266 to 267 atoms): 80 to 98 s each on one H200.", "HISS single point with a search for lower states in our DFT code, 2 runs (266 atoms): 112 to 273 s each on one H100.", "TASK single point with a search for lower states in our DFT code, 8 runs (266 atoms): 227 to 1,218 s each on 32 vCPUs (AMD EPYC, Intel Xeon).", "TASK single point with a search for lower states in our DFT code (267 atoms): 20 s on one H200.", "HSE06 single point with a search for lower states in our DFT code, 3 runs (266 atoms): 1,973 to 4,116 s each on 32 vCPUs (AMD EPYC, Intel Xeon).", "HISS single point with a search for lower states in our DFT code, 3 runs (266 atoms): 1,581 to 3,288 s each on 32 vCPUs (AMD EPYC, Intel Xeon)."]}